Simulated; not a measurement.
{"formula": "Zn3As2", "space_group": "P4_2/nmc", "property": "relaxed structure and ground state", "method": {"name": "r²SCAN-L", "program": "VASP 6.6.1", "in_general": "The crystal is relaxed with density functional theory in VASP, a plane-wave PAW code, using r²SCAN-L, a meta-GGA functional that takes the density's Laplacian in place of the orbitals' kinetic energy, with spin. DFT starts from a learned potential's guess (PET-MAD or PET-OMat) where that lies near the starting structure, and from the starting structure too where the guess goes far. A few collinear magnetic orders are tried wherever a moment survives, and the relaxation keeps the starting symmetry unless such an order lowers it. All this is at 0 K, for perfectly ordered crystals, without zero-point energy, spin–orbit coupling, a Hubbard U or long-range dispersion forces. VASP gives the energies, forces and stresses, and our own optimiser moves the atoms and the cell, with the stress corrected for the finite cutoff. With moments it converges badly in VASP at these settings. In our tests on 16 small magnets a tenth of its runs failed, and only four crystals had a result after four or more hours on 16 CPUs. Four elements that it doesn't take here converged in it to energies that seem too low by over 0.1 eV per atom, and a compound could do the same.", "caveats": ["In our tests this functional took one or more elements, which it isn't run on, to energies that seem too low by over 0.1 eV per atom. A compound could do the same."]}, "structure": {"origin_choice": 2, "cell": {"a": 8.359, "c": 11.783}, "sites": [["Zn", "8g", 0.25, 0.0334, 0.1375], ["Zn", "8g", 0.25, 0.5027, 0.3974], ["Zn", "8g", 0.25, 0.532, 0.8588], ["As", "4c", 0.75, 0.25, 0.0027], ["As", "4d", 0.25, 0.25, 0.4968], ["As", "8f", 0.0024, 0.9976, 0.25]], "relaxed_in": "r²SCAN-L", "starting_structure": "a calculated one from the Materials Project", "before_relaxation": {"space_group": "P4_2/nmc", "origin_choice": 2, "cell": {"a": 8.327, "c": 11.736}, "sites": [["Zn", "8g", 0.25, 0.0304, 0.1362], ["Zn", "8g", 0.25, 0.5032, 0.3962], ["Zn", "8g", 0.25, 0.528, 0.8601], ["As", "4c", 0.75, 0.25, 0.0033], ["As", "4d", 0.25, 0.25, 0.4963], ["As", "8f", 0.0023, 0.9977, 0.25]]}}, "values": {"volume_Å3_per_atom": 20.58, "density_g_per_cm3": 5.58, "formation_energy_eV_per_atom": -0.185, "band_gap_eV": 0.12, "least_direct_gap_eV": 0.12, "magnetic_order": "none"}, "notes_on_the_results": {"notes": ["Relaxed Zn₃As₂: space group P4_2/nmc, 40 atoms in the primitive cell, 20.58 Å³ per atom, 5.58 g/cm³", "Neighbours: Zn1 has 4 As (1 at 2.45, 2 at 2.48 and 1 at 2.89 Å) and 3 Zn (1 at 3.08 and 2 at 3.17 Å) [ZnAs₄ tetrahedron, uneven bonds, angles 102 to 117°]. Zn2 has 4 As (1 at 2.41, 1 at 2.42 and 2 at 2.70 Å) and 5 Zn (1 at 3.08, 2 at 3.17 and 2 at 3.20 Å) [ZnAs₄ tetrahedron, uneven bonds, angles 100 to 120°]. Zn3 has 4 As (1 at 2.45, 2 at 2.49 and 1 at 2.86 Å) [ZnAs₄ tetrahedron, uneven bonds, angles 101 to 116°]. As1 has 6 Zn (2 at 2.41, 2 at 2.45 and 2 at 2.89 Å). As2 has 6 Zn (2 at 2.42, 2 at 2.45 and 2 at 2.86 Å). As3 has 6 Zn (2 at 2.48, 2 at 2.49 and 2 at 2.70 Å).", "Formation energy: −0.185 eV per atom, from hcp Zn (space group P6_3/mmc) and grey As (space group R-3m).", "Magnetism: no moments survive from a start with parallel spins.", "Band gap (r²SCAN-L): 0.12 eV, direct, at Γ."]}, "run_times": {"this_calculation": ["The learned potential PET-MAD, first guess at the structure, which DFT may not use (40 atoms): 9 s on 4 vCPUs (AMD EPYC).", "VASP, r²SCAN-L single point, 3 runs (40 atoms): from 17 min (8 k-points, spin-polarised, light settings) to 46 min (36 k-points) on 16 vCPUs (AMD EPYC), summing to 1.7 h.", "The learned potential PET-OMat, finite-difference Hessian to precondition DFT's relaxation (40 atoms): 12 s on 4 vCPUs (AMD EPYC).", "VASP, r²SCAN-L relaxation (40 atoms, 36 k-points, 17 steps): 5.4 h on 32 vCPUs (Intel Xeon).", "VASP, r²SCAN-L single point with band energies (40 atoms, 36 k-points, bands at 48 k-points): 81 min on 16 vCPUs (AMD EPYC).", "Together these used 222 vCPU-hours."]}}